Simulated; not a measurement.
{"formula": "ZnAl10O16", "space_group": "R3m", "property": "point defect", "of": {"defect": "Al vacancy", "site": ["Al", "3a", 0, 0, 0.6213]}, "method": {"name": "r²SCAN supercell at one k-point, searched from several starting structures in PBEsol, corrected for its size, and set against HSE06's band edges", "program": "VASP 6.6.1, with our DFT code for the band edges and the permittivity, and pydefect 0.10.1 for the correction", "known_error": "This sort of defect wasn't checked systematically, but donors' levels deeper than 0.1 eV were 0.4 eV from measured ones on average, and anion vacancies' 0.6 eV, and localised holes were up to 0.8 eV too deep; formation energies were 0.5 eV off for Schottky and Frenkel pairs, nearly all in halides, and a like calculation of neutral oxygen vacancies was 0.8 eV off."}, "notes": ["At a charge of −1 or above, the vacancy's holes can bond the anions around it in many ways. So further starting structures brought those anions together, or moved one towards the empty site. The most promising new structures, if any, were also relaxed in r²SCAN, and count where it finds them clearly lower. A still lower one isn't ruled out.", "But for a few atoms, the crystal's cell is nearly 2 copies of a smaller one. The smaller cell's bands and phonon branches are folded into this one's zone, so a gap may be direct, or a state or mode lie at Γ, only by that folding.", "The remaining notes are on the crystal's structure and ground state.", "The gap in r²SCAN is typically 20 to 30% too narrow, by our tests."], "caution": "Some of these results are doubtful; see the notes after them.", "structure": {"cell": {"a": 5.656, "c": 27.116}, "sites": [["Zn", "3a", 0, 0, 0.0002], ["Al", "3a", 0, 0, 0.1185], ["Al", "3a", 0, 0, 0.3118], ["Al", "3a", 0, 0, 0.5001], ["Al", "3a", 0, 0, 0.6213], ["Al", "9b", 0.1615, 0.8385, 0.8895], ["Al", "9b", 0.1686, 0.8314, 0.3968], ["O", "3a", 0, 0, 0.1874], ["O", "3a", 0, 0, 0.4344], ["O", "3a", 0, 0, 0.6878], ["O", "3a", 0, 0, 0.9273], ["O", "9b", 0.1542, 0.8458, 0.2676], ["O", "9b", 0.165, 0.835, 0.7629], ["O", "9b", 0.166, 0.834, 0.5237], ["O", "9b", 0.1875, 0.8125, 0.0217]], "relaxed_in": "r²SCAN", "starting_structure": "a calculated one from the Materials Project"}, "values": {"host_band_gap_eV": 6.41, "stable_charges": null, "transition_levels": [{"charges": "-1/-2", "above_valence_band_eV": null, "below_conduction_band_eV": null}, {"charges": "-2/-3", "above_valence_band_eV": 2.59, "below_conduction_band_eV": 3.81, "kind": "hole localised at the defect"}], "formation_energy_with_fermi_level_at_valence_band_top_eV": {"-1": null, "-2": 8.2, "-3": 10.79}, "formation_energy_with_fermi_level_in_mid_gap_eV": 1.18, "growth_for_these_energies": {"favours_the_defect": "most", "chemical_potentials_from_elements_at_0_K_eV": {"Al": -6.62}, "in_equilibrium_with": ["the phases into which the crystal would decompose, in its place", "O₂ gas at 1000 K and 1 bar", "solid Al₂O₃ from the Materials Project"]}, "opposite_growth": {"chemical_potentials_from_elements_at_0_K_eV": {"Al": -2.67}, "in_equilibrium_with": ["the phases into which the crystal would decompose, in its place", "elemental Zn", "solid Al₂O₃ from the Materials Project", "solid ZnAl₂O₄ from the Materials Project"], "adds_to_formation_energy_eV": 3.95}, "unpaired_electrons": {"-2": 1, "-3": 0}, "capture_of_a_carrier": {"charge_before": -2, "captures": "electron", "zero_phonon_line_eV": 3.81, "relaxation_energy_eV": 1.44, "mean_phonon_energy_meV": 83, "huang_rhys_factor": 17.4, "classical_barrier_to_nonradiative_capture_eV": 0.97, "emission_peak_if_radiative_eV": 2.37, "emission_width_at_300_K_eV": 0.85}}, "ground_state": {"method": "r²SCAN", "program": "our DFT code", "energy_above_hull_meV_per_atom": 29, "magnetic_order": "none"}, "notes_on_the_results": {"notes": ["Charges from +3 to −3 were calculated, in a supercell of 81 atoms whose images lie 9.6 Å apart. There, at one mean-value k-point, away from Γ, VASP relaxed 43 defect structures with PBEsol, and then, with r²SCAN, the best at each charge that the defect held. A relaxation stops, often at its first step in the second functional, once it is predicted to gain under 4 meV more in the first or 8 meV in the second, and that gain is counted. One that runs out of steps may have up to 50 meV left. The size correction (after Kumagai and Oba) uses a static permittivity of 8.4 to 8.6 by axis. Of three sites it is on the one that is lowest at a charge of −3, by 1.44 and 2.07 eV in PBEsol. Its other charges were started only there, and on another site its levels may differ. Of the six sites that Al has, only three were calculated.", "Aligned by the mean electrostatic potential, HSE06's valence-band top lies 0.93 eV below r²SCAN's, and its conduction-band bottom 0.15 eV above r²SCAN's, whose gap is 5.33 eV with the supercell's settings. Unless it is said below, a deep level stays put while those edges move, so its depth changes by that edge's shift.", "The level (−1/−2) isn't given: a further hole may well be held like the one before it, but this method can't show how deeply. At the level (−2/−3) the hole is localised on a single O (one with 3 Al neighbours). Its energy is taken from the orbital that it empties, in the distorted cell with that orbital filled, since r²SCAN would spread it out, and moves with the valence-band top from r²SCAN to HSE06.", "At a charge of −3, its 4 nearest O (at first 1.81 to 1.84 Å away) move about 0.25 Å outwards. At a charge of +1, with two unpaired electrons and 45% of the atoms' spin on one O, one O atom nearby moves 1.9 Å, into the empty site, and then has 1 O at 1.34 Å. At a charge of +2, with one unpaired electron and 81% of the atoms' spin on three O, one O atom nearby moves 2.0 Å, into the empty site, and then has 1 O at 1.27 Å. At a charge of −2 the defect has the localised hole. 80% of its orbital is on one O. The O's 3 bonds to Al, of 1.81 Å, lengthen by 0.10 Å.", "These energies put the crystal 29 meV per atom above its competing phases of other formulas, which is within the functional's error, so it is taken as level with them, which narrows the chemical potentials' range or fixes them.", "At a charge of −2 the defect can capture an electron from the conduction-band bottom, which frees 3.81 eV. The atoms then move, by 1.2 amu^½ Å in mass-weighted distance, and give 1.44 eV to phonons, so the emission peaks at 2.37 eV. Of that relaxation, 0.52 eV is the correction for the cell's size, mostly for the ions' polarisation beyond it. The motion and its forces are only those within the cell. By the forces that set off that motion, the phonons' mean energy is 83 meV, and so the Huang–Rhys factor is 17. That makes the band 0.81 eV wide at half its height in the cold, and 0.85 eV at 300 K. The two states' parabolas cross 0.97 eV up, which is the classical barrier to capture without light. Any error in HSE06's gap passes into these energies. Stiff modes rule the phonons' mean energy, so the Huang–Rhys factor is a lower bound. In our tests in GaN, this method's emission peaks were 0.15 to 0.9 eV too low.", "This method gives each carrier all of its band edge's move from r²SCAN to HSE06, or none of it, though a carrier may really take a part. Carriers that several atoms near the defect share are given none, which may leave the calculated state too low at a charge of +3, +2 and +1. So the energy at a charge of +2 or +1 turns on that, and isn't settled. That leaves the list of stable charges and the levels (+2/+1) and (+1/−2) unsettled.", "A state at a charge of −1 isn't counted, since this method can't put a further, loosely held hole on the same footing as the trapped first one.", "With the Fermi level at the valence-band top, Zn on Al's site and a distant vacancy of Zn together seem to cost less, so there this vacancy may turn into such a pair. By this method a hole also traps itself in the perfect crystal, by 0.95 eV, so no more than the rest of its depth binds it to the defect. Whether a charge more positive than −1 is stable isn't known, since that turns on an energy that this method can't give.", "These numbers aren't settled, and are only for information. The charges that came out stable are +2, +1, −2 and −3.", "O₂ is taken as no richer than at 1000 K and 1 bar, and all else is at 0 K. With the Fermi level near enough to the conduction-band bottom its energy is below zero, so it would form until it had pushed the Fermi level back.", "The size correction reaches 3.0 eV, so the energy at a charge of −3 is less sure. Each charge's spin was chosen at a k-point that splits degenerate levels, and in PBEsol unless another came close there, so a higher one may be the true one. Only the nearest neighbours are listed, so longer bonds may be left out. HSE06 often makes so wide a gap too narrow, by a few tenths of an eV or, in the widest, by over 2 eV, so levels may lie further from one edge or both than is given, and one just inside the true gap may be missed. The edges' error also passes into the formation energies of charged states, and of those with a shallow or localised carrier.", "Separate calculations, on this crystal or similar ones, suggest that, at a charge of +3, +2, +1 or −1, the vacancy may have a lower structure than this search found. So the values that this is estimated to change most aren't given, and others may be off by some tenths of an eV. The other values and notes are for the structures that were found, which may persist behind a barrier that wasn't calculated."]}, "run_times": {"this_property": ["Our DFT code, r²SCAN single point (27 atoms, 32 k-points): 10 s on 4 vCPUs (Intel Xeon Platinum 8488C).", "Our DFT code, HSE06 single point with band energies (27 atoms, 25 k-points, bands at 1 k-point): 41 s on 16 vCPUs (AMD EPYC).", "Our DFT code, r²SCAN single point with band energies (27 atoms, 108 k-points, bands at 4 k-points): 18 s on 4 vCPUs (AMD EPYC).", "Our DFT code, r²SCAN DFPT Γ-point phonons, permittivity and Born charges with their ground state (27 atoms, 32 k-points, further k-points of its own for the field's response): 43 s on 16 vCPUs (AMD EPYC).", "pydefect, finite-size charge corrections, 52 runs: 2 to 4 s each on 4 vCPUs, summing to 2.0 min.", "Its runs, timed or not, include those on the perfect crystal, and any on an element, but not those behind its hull of competing phases."]}}